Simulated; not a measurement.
{"subject": "A step of wet etching: the In–N bond of In(OH)₂(H₂O)–NHIn(OH)₂(H₂O), attacked in water by F⁻, with 3 further water molecules", "context": "The cluster is a free molecule that stands for one site of InN, with no lattice to hold it. A metal starts with at most four neighbours here, fewer than it has in many solids, and so may react far more easily than its film. Its levels include its uptake of water, which is taken to be fast, so they aren't like for like with a nonmetal's. It can take up only the case's own few waters, which it shares with any second metal, so it may still have too few. The etchant is met in ammonium fluoride and buffered HF. Clusters and etchants are crossed systematically, so this needn't be a workable etch, and one step's rate isn't a film's etch rate.", "cluster_smiles": "[OH][In]([OH])(<-[OH2])[NH:2][In:1]([OH])([OH])<-[OH2]", "etchant_smiles": "[F-:3]", "numbered_atoms": "1 is the centre, 2 leaves it, and 3 or an atom like it attacks. Protons on N, O, S and halogens are free to move, so the names are of the starting forms.", "total_charge": -1, "method": {"search": "A learned potential (OrbMol-v2), with a correction for the solvent that we fitted to DFT, searched at random for the complexes, intermediates and saddles, with protons passing directly or by way of the other molecules. It kept only paths on which the named etchant breaks the named bond, though a water may bind the centre too, and which leave the cluster's other bonds whole. So an attack by another of the molecules, on another bond or on a capping group may be faster. It also left out structures with a further bridge to a metal, which can be much lower. Most of that search ran on a quicker network that we taught to copy the potential, which then refined the lowest. A second search tried more of the waters on each metal, and other ways of sharing them and their protons, at the minima and saddles of the likelier paths, and a third did so again at those that then seemed to decide the barrier. DFT converged those that seemed clearly lower, and ωB97M-V chose among them. B3LYP-D4 binds each of a metal's ligands about 10 kJ/mol more weakly than ωB97M-V. That, and its liking for H₃O⁺, were then allowed for in choosing those forms, the paths and the side wells. All structures are closed shells, so no path by way of radicals, or of the solid's own electrons and holes, was searched.", "structures_and_vibrations": "B3LYP-D4 in PySCF, in a C-PCM continuum of water with SMD's radii (but at least 2 Å for metals), then converged the lowest candidates, followed each saddle downhill to both its ends by relaxations in short steps, and gave the vibrations, by differences of its forces. Its basis is def2-SVP on H to F, and def2-TZVP on heavier atoms without the main groups' f functions, with diffuse functions on N, chalcogens and halogens. Every structure, vibration and energy here is from DFT or beyond. ", "energies": "Final energies are single points by PySCF, in the def2-TZVPD basis with density fitting, in SMD's continuum of water at 25 °C, with SMD18's radii for Br and I and at least 2 Å for each metal. Elements past Kr have def2's scalar-relativistic core potentials, and there is no other relativity, no spin–orbit coupling and no counterpoise correction. The second continuum is C-PCM, with 1.2 times the van der Waals radii (1.32 Å for H, and at least 2.4 Å for metals) and no surface tensions. The values in a vacuum are on the same structures. There most ions with two or more negative charges don't bind their last electrons, which only the basis holds in. CCSD(T) is a composite estimate of its basis limit in a vacuum, with ωB97M-V's solvation energy added: Hartree–Fock in quadruple zeta, MP2's correlation extrapolated from triple and quadruple zeta (both by PySCF), and Psi4's DLPNO-CCSD(T) less its local MP2 in triple zeta, with its normal cut-offs, but for a tight one on pairs and looser ones on triples. The bases are jun-cc-pV(n+d)Z for H, B to F and Al to Cl, cc-pwCVnZ for the d block, and aug-cc-pwCVnZ less its highest diffuse shell for the heavier p block, with core potentials from Cu on. The d block's outer cores and the heavier p block's d shells are correlated, and other cores are frozen. On 14 small reactions of ours, the local approximation was 0.014 eV (0.6% of their mean size) from canonical CCSD(T) on average, and at most 0.04 eV (3%), and bound every complex a little too weakly.", "charges_and_bond_orders": "Charges, Wiberg's bond orders (both in intrinsic atomic orbitals) and frontier levels are ωB97M-V's in SMD. Atoms are numbered by their lines in that point's own structure, and angles are in degrees.", "free_energies": "A free energy adds to each method's energy the zero-point and thermal terms of a rigid rotor and harmonic oscillator, with Grimme's free-rotor entropy for soft modes, at 1 mol/L. Each state is the lowest arrangement that was found for it, with no symmetry number or entropy of conformers, so values are for one bond. Changes of conformer and of hydrogen bonds, the moves of protons away from an intermediate's centre or within the reactants' and products' complexes, and a metal's uptake of water are all taken to be fast.", "barriers_and_rates": "The barrier is the largest rise in free energy along the path, from the separate reactants, their complex, or any intermediate that is reached before that rise's top. B3LYP-D4, with estimated thermal terms, judges which minima off the path are so reached. But where such a minimum seemed deep enough to raise the barrier, and its way in lay within about 30 kJ/mol of that top, ωB97M-V at 25 °C settles it for all methods. Every method's barrier is along the path that is lowest by ωB97M-V, which needn't be its own lowest. Rates are Eyring's, with no tunnelling or recrossing. The continuum is that of pure water at 25 °C at every temperature, which is a rough stand-in for a hot or concentrated bath, and its own entropy is counted in the energy. Bringing molecules together costs a gas's entropy here, so a barrier from the separate reactants probably grows too fast with temperature, by roughly 15 kJ/mol in 100 K, and these rates give no reliable activation energy."}, "known_errors": "These calculations missed their check against measurements, in every method. On 31 measured rates of molecules in water, ωB97M-V's barriers are 13 kJ/mol (17%) off on average, which is over a hundredfold in rate. It orders 49 of 53 clearly different pairs of molecules' rates rightly, but its differences are about as far off as the measured ones are large. Against 19 etch rates of Si, Ge and their compounds, each taken as one site's barrier, it's 27 kJ/mol (30%) off, and orders only 16 of 21 clear pairs rightly, so it doesn't predict selectivities. Its 22 activation energies are 30 kJ/mol (51%) too low on average. No molecule tested an oxidation, fluoride's attack on Si, or any bond of Si or Ge but Si–O, and nothing tested HfO₂, ZrO₂, a low-k film or any III–V compound but AlN. For metals, ωB97M-V's barriers are 15 kJ/mol (29%) too low on average for eight exchanges on dissolved Al and Ga. Against nine etch rates of metals' oxides they are 44 (54%) too low, and order only 8 of 14 clear pairs rightly. In our own tests, three new searches in place of the one, with an earlier and less thorough way of following them up, moved 102 barriers by 4 kJ/mol (6%) on average, 13 of them by over 10, and by at most 26. Converging and vibrating the structures again in a triple-zeta basis on every atom moved 21 smaller cases' barriers by 1.2 kJ/mol (1.4%) on average, and by at most 4. The forces leave out the grid's response. Adding it, on a finer grid, moved 34 structures' free energies by 0.3 kJ/mol on average (0.4% of a typical barrier), and by at most 3.", "separate_reactants": {"about": "The zero of every level is the cluster alone at 1 mol/L, and the etchant together with its waters at 1 mol/L, each in the continuum. The cluster's form has NH₂(In)(In) and OH(In) in place of the named form's NH(In)(In) and OH₂(In), since none was found that is clearly lower by ωB97M-V. Its metal has taken up no more water there, so the other levels include any that it then binds.", "cluster": {"centre": "In6", "centre's_charge": 1.61, "centre's_neighbours": [{"atoms": "In6–N5", "group": "NH₂(In), which leaves", "length_ang": 2.187, "bond_order": 0.46, "charge": -1.01, "hydrogen_bonds_accepted": 0}, {"atoms": "In6–O7", "group": "OH", "length_ang": 2.103, "bond_order": 0.48, "charge": -0.92, "hydrogen_bonds_accepted": 1, "angle_from_the_leaving_atom": 97}, {"atoms": "In6–O8", "group": "OH", "length_ang": 2.077, "bond_order": 0.54, "charge": -0.97, "hydrogen_bonds_accepted": 1, "angle_from_the_leaving_atom": 99}, {"atoms": "In6–O9", "group": "OH", "length_ang": 2.053, "bond_order": 0.62, "charge": -0.98, "hydrogen_bonds_accepted": 0, "angle_from_the_leaving_atom": 119}], "highest_filled_eV": -10.499, "lowest_empty_eV": -0.056}, "etchant_with_its_waters": {"molecules": "F⁻ + 3 H₂O", "highest_filled_eV": -11.043, "imaginary_modes_counted_as_real_per_cm": ["44i"]}}, "mechanism": "binding first: the metal takes a new group, beside its waters or in place of one, and the bond breaks afterwards", "lowest_path_found": [{"point": "the reactants' complex", "molecules": "In₂H₁₅NO₉ + F⁻", "free_energy_at_25_C_kJ_per_mol": {"ωB97M-V": -24.8, "PBE0-D3(BJ)": -9.3, "r²SCAN-D4": -37.7, "LC-ωPBE-D3(BJ)": -11.4, "ωB97M-V in C-PCM": -49.8}, "energy_without_thermal_terms_by_ωB97M-V_kJ_per_mol": -108.9, "centre": "In6", "centre's_charge": 1.52, "centre's_neighbours": [{"atoms": "In6–N5", "group": "NH₂(In), which leaves", "length_ang": 2.211, "bond_order": 0.43, "charge": -1.01, "hydrogen_bonds_accepted": 0}, {"atoms": "In6–O7", "group": "OH₂", "length_ang": 2.362, "bond_order": 0.23, "charge": -0.76, "hydrogen_bonds_accepted": 0, "angle_from_the_leaving_atom": 84}, {"atoms": "In6–O8", "group": "OH₂", "length_ang": 2.306, "bond_order": 0.26, "charge": -0.77, "hydrogen_bonds_accepted": 0, "angle_from_the_leaving_atom": 88}, {"atoms": "In6–O9", "group": "OH", "length_ang": 2.1, "bond_order": 0.54, "charge": -1.02, "hydrogen_bonds_accepted": 0, "angle_from_the_leaving_atom": 174}, {"atoms": "In6–O12", "group": "OH₂", "length_ang": 2.34, "bond_order": 0.26, "charge": -0.78, "hydrogen_bonds_accepted": 0, "angle_from_the_leaving_atom": 88}, {"atoms": "In6–O13", "group": "OH", "length_ang": 2.121, "bond_order": 0.51, "charge": -1.04, "hydrogen_bonds_accepted": 0, "angle_from_the_leaving_atom": 92}]}, {"point": "saddle 1", "what": "Between the two ends of its descents, In6–F10 forms.", "unstable_mode_per_cm": "82i", "that_mode_mostly_changes": ["In6–F10"], "free_energy_at_25_C_kJ_per_mol": {"ωB97M-V": 3.5, "PBE0-D3(BJ)": 18.3, "r²SCAN-D4": -7.6, "LC-ωPBE-D3(BJ)": 16.6, "ωB97M-V in C-PCM": -17.9}, "energy_without_thermal_terms_by_ωB97M-V_kJ_per_mol": -83.3, "centre": "In6", "centre's_charge": 1.56, "centre's_neighbours": [{"atoms": "In6–N5", "group": "NH₂(In), which leaves", "length_ang": 2.142, "bond_order": 0.5, "charge": -1.0, "hydrogen_bonds_accepted": 0}, {"atoms": "In6–O7", "group": "OH", "length_ang": 2.092, "bond_order": 0.49, "charge": -0.95, "hydrogen_bonds_accepted": 1, "angle_from_the_leaving_atom": 117}, {"atoms": "In6–O8", "group": "OH", "length_ang": 2.127, "bond_order": 0.47, "charge": -0.95, "hydrogen_bonds_accepted": 1, "angle_from_the_leaving_atom": 94}, {"atoms": "In6–O9", "group": "OH", "length_ang": 2.07, "bond_order": 0.57, "charge": -0.95, "hydrogen_bonds_accepted": 1, "angle_from_the_leaving_atom": 114}, {"atoms": "In6–F10", "group": "F", "length_ang": 2.772, "bond_order": 0.1, "charge": -0.7, "hydrogen_bonds_accepted": 2, "angle_from_the_leaving_atom": 73}]}, {"point": "intermediate 1", "what": "an intermediate with the bond whole, and a new group other than water on the metal", "molecules": "In₂H₁₁NO₇F⁻ + 2 H₂O", "free_energy_at_25_C_kJ_per_mol": {"ωB97M-V": -33.2, "PBE0-D3(BJ)": -25.5, "r²SCAN-D4": -45.5, "LC-ωPBE-D3(BJ)": -23.8, "ωB97M-V in C-PCM": -63.1}, "energy_without_thermal_terms_by_ωB97M-V_kJ_per_mol": -117.2, "centre": "In6", "centre's_charge": 1.57, "centre's_neighbours": [{"atoms": "In6–N5", "group": "NH₂(In), which leaves", "length_ang": 2.169, "bond_order": 0.47, "charge": -1.01, "hydrogen_bonds_accepted": 0}, {"atoms": "In6–O7", "group": "OH", "length_ang": 2.086, "bond_order": 0.52, "charge": -0.95, "hydrogen_bonds_accepted": 1, "angle_from_the_leaving_atom": 122}, {"atoms": "In6–O8", "group": "OH", "length_ang": 2.075, "bond_order": 0.58, "charge": -1.01, "hydrogen_bonds_accepted": 0, "angle_from_the_leaving_atom": 119}, {"atoms": "In6–O9", "group": "OH₂", "length_ang": 2.329, "bond_order": 0.25, "charge": -0.78, "hydrogen_bonds_accepted": 0, "angle_from_the_leaving_atom": 86}, {"atoms": "In6–F10", "group": "F", "length_ang": 2.142, "bond_order": 0.35, "charge": -0.7, "hydrogen_bonds_accepted": 1, "angle_from_the_leaving_atom": 91}]}, {"point": "saddle 2", "what": "Between the two ends of its descents, In6–N5 breaks.", "unstable_mode_per_cm": "148i", "that_mode_mostly_changes": ["N5–In6"], "free_energy_at_25_C_kJ_per_mol": {"ωB97M-V": 28.5, "PBE0-D3(BJ)": 41.6, "r²SCAN-D4": 15.3, "LC-ωPBE-D3(BJ)": 42.2, "ωB97M-V in C-PCM": -5.2}, "energy_without_thermal_terms_by_ωB97M-V_kJ_per_mol": -49.3, "centre": "In6", "centre's_charge": 1.54, "centre's_neighbours": [{"atoms": "In6–N5", "group": "NH₂(In), which leaves", "length_ang": 3.06, "bond_order": 0.1, "charge": -1.04, "hydrogen_bonds_accepted": 1}, {"atoms": "In6–O7", "group": "OH", "length_ang": 2.1, "bond_order": 0.53, "charge": -1.03, "hydrogen_bonds_accepted": 0, "angle_from_the_leaving_atom": 174}, {"atoms": "In6–O8", "group": "OH₂", "length_ang": 2.31, "bond_order": 0.25, "charge": -0.77, "hydrogen_bonds_accepted": 0, "angle_from_the_leaving_atom": 96}, {"atoms": "In6–O9", "group": "OH", "length_ang": 2.115, "bond_order": 0.46, "charge": -0.93, "hydrogen_bonds_accepted": 1, "angle_from_the_leaving_atom": 77}, {"atoms": "In6–F10", "group": "F", "length_ang": 2.119, "bond_order": 0.39, "charge": -0.75, "hydrogen_bonds_accepted": 0, "angle_from_the_leaving_atom": 83}, {"atoms": "In6–O12", "group": "OH", "length_ang": 2.098, "bond_order": 0.49, "charge": -0.96, "hydrogen_bonds_accepted": 1, "angle_from_the_leaving_atom": 65}]}, {"point": "the products' complex", "molecules": "InH₁₀NO₅ + InH₅O₄F⁻", "free_energy_at_25_C_kJ_per_mol": {"ωB97M-V": -42.4, "PBE0-D3(BJ)": -23.6, "r²SCAN-D4": -56.5, "LC-ωPBE-D3(BJ)": -31.2, "ωB97M-V in C-PCM": -75.2}, "energy_without_thermal_terms_by_ωB97M-V_kJ_per_mol": -110.4, "centre": "In6", "centre's_charge": 1.59, "centre's_neighbours": [{"atoms": "In6–N5", "group": "NH₃(In), which leaves", "length_ang": 6.385, "bond_order": 0, "charge": -0.81, "hydrogen_bonds_accepted": 0}, {"atoms": "In6–O7", "group": "OH", "length_ang": 2.103, "bond_order": 0.47, "charge": -0.94, "hydrogen_bonds_accepted": 1}, {"atoms": "In6–O9", "group": "OH", "length_ang": 2.101, "bond_order": 0.48, "charge": -0.93, "hydrogen_bonds_accepted": 1}, {"atoms": "In6–F10", "group": "F", "length_ang": 2.114, "bond_order": 0.4, "charge": -0.75, "hydrogen_bonds_accepted": 0}, {"atoms": "In6–O11", "group": "OH₂", "length_ang": 2.285, "bond_order": 0.27, "charge": -0.78, "hydrogen_bonds_accepted": 0}, {"atoms": "In6–O13", "group": "OH", "length_ang": 2.078, "bond_order": 0.56, "charge": -1.01, "hydrogen_bonds_accepted": 0}]}], "barrier": {"at_25_C_kJ_per_mol": {"ωB97M-V": 61.7, "PBE0-D3(BJ)": 67.2, "r²SCAN-D4": 60.8, "LC-ωPBE-D3(BJ)": 66.0, "ωB97M-V in C-PCM": 57.9}, "range_over_the_methods_kJ_per_mol": 9.3, "that_range_as_percent_of_ωB97M-V's_barrier": 15, "by_ωB97M-V_it_runs": "from intermediate 1 to saddle 2", "its_parts_by_ωB97M-V_kJ_per_mol": {"energy_in_a_vacuum": 112.3, "the_continuum": -44.3, "zero_point_energy": -6.5, "thermal_enthalpy": 0.0, "minus_T_times_entropy": 0.1}, "the_same_rise_by_the_structures'_B3LYP-D4_kJ_per_mol": 66.0}, "rates": [{"celsius": 25, "barrier_by_ωB97M-V_kJ_per_mol": 61.7, "log10_of_the_rate_per_second_with_1_mol_per_L_of_etchant": {"ωB97M-V": 2.0, "PBE0-D3(BJ)": 1.0, "r²SCAN-D4": 2.1, "LC-ωPBE-D3(BJ)": 1.2, "ωB97M-V in C-PCM": 2.6}}, {"celsius": 80, "barrier_by_ωB97M-V_kJ_per_mol": 61.8, "log10_of_the_rate_per_second_with_1_mol_per_L_of_etchant": {"ωB97M-V": 3.7, "PBE0-D3(BJ)": 2.9, "r²SCAN-D4": 3.9, "LC-ωPBE-D3(BJ)": 3.1, "ωB97M-V in C-PCM": 4.3}}], "net_reaction": {"about": "That bond's reaction with the neutral reagent, between separate molecules in the continuum with no explicit water, each at 1 mol/L but for water, which is pure. The form of [OH][In]([OH])(<-[OH2])[NH][In]([OH])([OH])<-[OH2] that is used has NH₂(In)(In) and OH(In) in place of the named form's NH(In)(In) and OH₂(In), since none was found that is clearly lower by ωB97M-V. The form of [NH2][In]([OH])([OH])<-[OH2] that is used has NH₃(In) and OH(In) in place of the named form's NH₂(In) and OH₂(In), since none was found that is clearly lower by ωB97M-V. Against eight measured equilibria, ωB97M-V's net reactions are 28 kJ/mol (109%) too favourable for the four in which HF replaces a borate's OH, and 6 (47%) off on average for the rest. Against the NBS tables (Wagman et al., J. Phys. Chem. Ref. Data 11, Suppl. 2, 1982), ωB97M-V in SMD hydrates a lone HF 14 kJ/mol (43%) too weakly, and a water 4 kJ/mol (16%) too strongly, which by itself makes the side with HF too high.", "smiles": "F + [OH][In]([OH])(<-[OH2])[NH][In]([OH])([OH])<-[OH2] >> [NH2][In]([OH])([OH])<-[OH2] + [OH][In]([OH])(<-[OH2])[F]", "free_energy_at_25_C_kJ_per_mol": {"ωB97M-V": -48.1, "PBE0-D3(BJ)": -40.7, "r²SCAN-D4": -46.2, "LC-ωPBE-D3(BJ)": -49.3, "CCSD(T)": -46.6, "ωB97M-V in C-PCM": -39.7}, "energy_without_thermal_terms_by_ωB97M-V_kJ_per_mol": -21.3}, "starts_in_the_search": 11250, "series": ["M(OH)₂(H₂O)–NHM(OH)₂(H₂O), in which what changes is the element M", "In(OH)₂(H₂O)–NHIn(OH)₂(H₂O) with each etchant"], "structures_ang": {"the separate cluster": ["O -2.229 1.832 -2.469", "In -0.984 1.252 -0.965", "O -0.206 2.539 0.424", "O -2.220 -0.074 0.320", "N 0.563 -0.207 -1.372", "In 1.303 -1.024 0.517", "O -0.541 -1.756 1.215", "O 1.794 0.762 1.458", "O 2.682 -2.544 0.463", "H -2.648 2.674 -2.230", "H 0.494 2.023 0.883", "H -1.608 -0.803 0.740", "H -2.925 -0.537 -0.162", "H 0.206 -0.956 -1.974", "H -0.545 -1.877 2.176", "H 1.962 0.624 2.402", "H 3.574 -2.164 0.467", "H 1.327 0.236 -1.892"], "the reactants' complex": ["O -1.066 -0.692 2.237", "In 0.898 -1.034 1.533", "O 2.320 -1.645 2.913", "O 0.383 -2.874 0.506", "N 1.322 -0.138 -0.393", "In -0.435 0.294 -1.662", "O 0.323 2.529 -1.555", "O -1.208 -1.830 -1.208", "O -2.181 0.831 -2.698", "F 0.061 2.889 0.960", "O 1.317 1.146 2.341", "O -1.583 0.962 0.264", "O 0.621 -0.195 -3.435", "H -1.239 -2.368 -2.014", "H 2.424 -2.606 2.845", "H -0.277 3.128 -2.025", "H -0.060 -3.495 1.104", "H 1.924 -0.772 -0.926", "H 0.268 2.790 -0.583", "H -0.599 -2.334 -0.541", "H -1.568 -1.518 2.169", "H -2.849 1.112 -2.056", "H 1.046 1.256 3.265", "H 0.824 1.858 1.821", "H -1.076 1.751 0.596", "H -1.498 0.295 1.017", "H 0.041 -0.061 -4.199", "H 1.863 0.722 -0.277"], "saddle 1": ["O -1.835 -0.249 1.251", "In 0.176 0.983 1.655", "O -0.905 1.564 3.352", "O 0.823 -1.123 2.431", "N 1.272 0.303 -0.138", "In 0.284 -1.275 -1.197", "O -1.807 -1.285 -1.147", "O 0.555 -2.704 0.355", "O 1.171 -1.765 -3.002", "F -0.824 1.113 -2.066", "O 0.857 0.779 -4.081", "O -0.853 2.353 0.113", "O 1.843 2.153 2.236", "H -1.894 -0.982 1.883", "H -1.800 1.199 3.298", "H 0.263 -1.443 3.156", "H 0.729 -1.805 1.677", "H 1.433 1.105 -0.751", "H -2.007 -0.481 -1.660", "H 1.343 -3.246 0.203", "H -1.906 -0.679 0.334", "H 2.196 -0.014 0.167", "H 0.213 1.025 -3.370", "H 1.059 -0.157 -3.848", "H 0.632 -2.426 -3.463", "H -0.886 1.877 -0.794", "H 1.639 2.612 3.063", "H -1.770 2.566 0.345"], "intermediate 1": ["O 1.603 -2.159 -0.668", "In 0.023 -0.979 -1.547", "O 0.241 -1.392 -3.578", "O -1.579 -1.963 -0.620", "N 1.005 0.838 -0.841", "In 1.116 1.123 1.307", "O -0.194 0.173 2.623", "O 2.748 2.121 2.113", "O 2.404 -0.818 1.351", "F -0.208 2.803 1.188", "O -2.506 -0.435 1.390", "O -1.640 0.557 -2.231", "O -2.376 1.880 -0.047", "H 1.290 -3.049 -0.447", "H 0.935 -2.060 -3.687", "H -2.200 -1.034 0.653", "H -1.250 -2.786 -0.227", "H 1.966 0.817 -1.196", "H -1.668 -0.236 1.892", "H 2.521 3.055 2.233", "H 2.119 -1.417 0.557", "H 3.347 -0.632 1.226", "H 0.218 -0.642 2.946", "H -2.526 1.069 0.506", "H -1.944 1.097 -1.439", "H -2.434 0.110 -2.563", "H 0.568 1.660 -1.265", "H -1.581 2.298 0.371"], "saddle 2": ["O -0.499 -0.814 -2.842", "In 1.111 0.262 -1.504", "O 1.365 -1.629 -0.609", "O 2.631 0.997 0.060", "N -0.282 1.646 -0.762", "In -0.771 0.527 2.043", "O -1.328 -0.280 3.900", "O 0.213 -1.529 1.671", "O 1.219 1.232 2.170", "F -1.536 2.469 2.408", "O 2.470 0.505 -3.054", "O -2.223 0.007 0.622", "O -1.990 -2.037 -1.007", "H -1.047 -0.188 -3.342", "H -2.106 -1.300 -0.322", "H -2.887 -2.284 -1.276", "H 2.102 1.093 0.944", "H -0.902 1.959 -1.514", "H -1.794 0.396 4.413", "H 0.681 -1.594 0.757", "H -1.126 -1.286 -2.215", "H 1.196 2.170 2.414", "H 0.193 2.488 -0.428", "H 2.061 0.224 -3.886", "H 3.338 0.357 0.233", "H -1.929 0.637 -0.065", "H 0.940 -2.318 -1.141", "H 0.900 -1.709 2.332"], "the products' complex": ["O 2.033 1.354 2.200", "In 0.097 0.612 1.752", "O -1.065 1.954 2.928", "O -1.539 -0.444 0.859", "N 0.146 -0.896 3.507", "In -0.104 -0.805 -2.872", "O 0.251 -2.237 -1.374", "O 1.341 -0.926 0.563", "O 0.570 1.128 -2.396", "F 1.628 -1.319 -3.971", "O -1.959 -0.324 -1.628", "O 0.009 2.036 -0.068", "O -1.424 -1.071 -4.454", "H 1.931 2.133 2.765", "H -1.340 2.705 2.382", "H -2.351 -0.187 1.318", "H -0.918 -1.292 -5.250", "H 0.583 -0.496 4.342", "H 0.900 -2.883 -1.690", "H 2.144 -0.529 0.192", "H 1.512 1.215 -2.604", "H 0.677 -1.737 3.265", "H -1.788 -0.342 -0.598", "H -2.310 0.557 -1.827", "H 0.906 -1.449 -0.201", "H -0.793 -1.203 3.775", "H 0.603 2.790 0.072", "H 0.261 1.656 -0.990"]}, "run_times": ["search by a learned potential (OrbMol-v2) plus a model of solvation (28 atoms): 659 s on 32 vCPUs (AMD EPYC).", "convergence of saddles, with the descents to their ends, by B3LYP-D4 in C-PCM water, in PySCF, 4 runs (28 atoms): 553 to 927 s each on 16 vCPUs (AMD EPYC, Intel Xeon).", "relaxation of the lowest candidates by B3LYP-D4 in C-PCM water, in PySCF, 5 runs (28 atoms): 287 to 749 s each on 16 vCPUs (AMD EPYC, Intel Xeon).", "search by a learned potential (OrbMol-v2) plus a model of solvation, 10 runs (10 to 28 atoms): 42 to 1,272 s each on 16 vCPUs (AMD EPYC, Intel Xeon).", "vibrations by B3LYP-D4 in C-PCM water, in PySCF, 6 runs (28 atoms): 712 to 1,311 s each on 32 vCPUs (AMD EPYC).", "def2-TZVPD single points in PySCF, in four functionals in SMD water, and in ωB97M-V also in C-PCM and a vacuum, 8 runs (28 atoms): 601 to 996 s each on 8 vCPUs (AMD EPYC, Intel Xeon).", "relaxation of the lowest candidates by B3LYP-D4 in C-PCM water, in PySCF (18 atoms): 247 s on 8 vCPUs (AMD EPYC).", "vibrations by B3LYP-D4 in C-PCM water, in PySCF (18 atoms): 403 s on 16 vCPUs (AMD EPYC).", "relaxation of the lowest candidates by B3LYP-D4 in C-PCM water, in PySCF, 5 runs (2 to 11 atoms): 12 to 149 s each on 4 vCPUs (AMD EPYC, Intel Xeon).", "vibrations by B3LYP-D4 in C-PCM water, in PySCF, 4 runs (2 to 11 atoms): 7 to 174 s each on 4 vCPUs (AMD EPYC, Intel Xeon).", "search by a learned potential (OrbMol-v2) plus a model of solvation, 2 runs (2 to 9 atoms): 11 to 129 s each on 4 vCPUs (AMD EPYC).", "def2-TZVPD single points in PySCF, in four functionals in SMD water, and in ωB97M-V also in C-PCM and a vacuum, 5 runs (2 to 18 atoms): 11 to 525 s each on 4 vCPUs (AMD EPYC, Intel Xeon)."]}